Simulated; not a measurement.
{"formula": "BaPd2As2", "space_group": "I4/mmm", "property": "relaxed structure and ground state", "method": {"name": "PBE0", "program": "dft", "in_general": "The crystal is relaxed with density functional theory in a plane-wave PAW code, using PBE0, a hybrid functional with a quarter of exact exchange, with spin. DFT starts from a learned potential's guess (PET-MAD or PET-OMat) where that lies near the starting structure, and from the starting structure too where the guess goes far. A few collinear magnetic orders are tried wherever a moment survives, and the relaxation keeps the starting symmetry unless such an order lowers it. All this is at 0 K, for perfectly ordered crystals, without zero-point energy, spin–orbit coupling, a Hubbard U or long-range dispersion forces. Here r²SCAN relaxes each crystal first and searches its magnetic orders. PBE0 then relaxes it again on a coarser k-mesh, and its energy is corrected to the usual mesh by the change that r²SCAN shows between the two. In HSE06, where we tested it, that leaves an error of about 2 meV per atom in an insulator, and up to 20 in a metal. Where both functionals give a crystal no moments and a gap of over 0.15 eV, and r²SCAN shows that the coarser mesh displaces its structure, that is corrected in the same way."}, "notes": ["PBE0 began from r²SCAN's result, and ran on a coarser k-mesh. Its energy is corrected to the usual mesh by the change that r²SCAN shows between the two, which in a metal leaves it uncertain by 5 to 20 meV per atom."], "values": {"volume_Å3_per_atom": 20.89, "density_g_per_cm3": 7.95, "formation_energy_eV_per_atom": -0.871, "band_gap_eV": 0.0, "magnetic_order": "none"}, "structure": {"cell": {"a": 4.495, "c": 10.343}, "sites": [["Ba", "2a", 0, 0, 0], ["Pd", "4d", 0, 0.5, 0.25], ["As", "4e", 0, 0, 0.3739]], "relaxed_in": "PBE0", "starting_structure": "a calculated one from the Materials Project", "before_relaxation": {"space_group": "I4/mmm", "cell": {"a": 4.531, "c": 10.696}, "sites": [["Ba", "2a", 0, 0, 0], ["Pd", "4d", 0, 0.5, 0.25], ["As", "4e", 0, 0, 0.3681]]}}, "notes_on_the_results": {"notes": ["Relaxed BaPd₂As₂: space group I4/mmm, 5 atoms in the primitive cell, 20.89 Å³ per atom, 7.95 g/cm³", "Neighbours: Ba has 8 Pd at 3.43 Å and 8 As at 3.44 Å [2 more As at 3.87 Å]. Pd has 4 As at 2.59 Å, 4 Pd at 3.18 Å and 4 Ba at 3.43 Å [PdAs₄ tetrahedron, angles 104 to 121°]. As has 4 Pd at 2.59 Å, 1 As at 2.61 Å and 4 Ba at 3.44 Å.", "Formation energy: −0.871 eV per atom, from bcc Ba (space group Im-3m), fcc Pd (space group Fm-3m, ferromagnetic in the lowest state that our search found in PBE0, unlike the real metal) and grey As (space group R-3m).", "Magnetism: no moments. No lower state with moments came from a search in r²SCAN, or from a start with high spins in PBE0.", "r²SCAN had relaxed the crystal to 21.28 Å³ per atom.", "Band gap (PBE0): none, so it is a metal."]}, "run_times": {"this_calculation": ["The learned potential PET-MAD, first guess at the structure, which DFT may not use (5 atoms): 16 s on 4 vCPUs (Intel Xeon).", "r²SCAN single point, 7 runs (5 atoms): from 4 s (147 k-points) to 12 s (864 k-points) on 4 vCPUs, summing to 50 s.", "r²SCAN relaxation, 2 runs (5 atoms): 12 s (400 k-points, 5 steps) and 17 s (864 k-points, 4 steps) on 4 vCPUs (AMD EPYC).", "PBE0 single point, 3 runs (5 atoms, 147 k-points): from 83 s (spin-polarised) to 20 min on 16 vCPUs (AMD EPYC), summing to 24 min.", "PBE0 relaxation (5 atoms, 147 k-points, 6 steps): 22 min on 16 vCPUs (AMD EPYC).", "Together these used 12 vCPU-hours."]}}